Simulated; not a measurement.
{"formula": "CsLiHgS2", "space_group": "Cmme", "property": "lattice thermal conductivity", "of": {"temperature_K": 600}, "method": {"name": "the phonons' Boltzmann equation with three-phonon, four-phonon and isotope scattering, and wave-like tunnelling between branches, on forces from r²SCAN+rVV10", "program": "The DFT code, phono3py 4.13 and FourPhonon 1.3, with our own scripts for the force constants", "known_error": "In our tests near 300 K, some in PBEsol, crystals that were too anharmonic for this method or had imaginary modes came out at 0.3 to 4 times the measured value."}, "notes": ["The crystal is taken as perfectly ordered, and any mixing of its elements on one kind of site, as in a solid solution, would usually lower the conductivity, and greatly if their masses differ widely.", "Wavevectors q are in the reciprocal axes of the conventional cell. After ≡ comes the shortest equivalent one.", "The values leave out spin–orbit coupling.", "The remaining notes are on the crystal's structure and ground state.", "The gap in r²SCAN+rVV10 is typically 20 to 30% too narrow, by our tests.", "With spin–orbit coupling a gap in r²SCAN+rVV10 is usually too narrow, so it needn't be nearer the real one than the gap without."], "caution": "Some of these results are doubtful; see the notes after them.", "structure": {"cell": {"a": 6.146, "b": 14.265, "c": 6.137}, "sites": [["Cs", "4g", 0, 0.25, 0.26], ["Li", "4a", 0.25, 0, 0], ["Hg", "4d", 0, 0, 0.5], ["S", "8m", 0, 0.1057, 0.7886]], "relaxed_in": "r²SCAN+rVV10", "starting_structure": "a guess, made by putting other elements into another crystal's structure, and relaxing or resizing it with learned potentials"}, "values": {"conductivity_W_per_m_K": null}, "ground_state": {"method": "r²SCAN+rVV10", "program": "dft", "energy_above_hull_meV_per_atom": 0, "magnetic_order": "none"}, "notes_on_the_results": {"notes": ["The conductivity isn't settled, since in displacements as large as thermal motion's at 600 K the cubic forces are 34.9% of the harmonic ones, and we trust force constants of the lattice at rest only up to 30%. The fitted force constants give no imaginary phonon.", "Its phonons' widths are on average 8.9% of their frequencies, where we trust this perturbation theory only up to 8%. Without four-phonon scattering, whose calculated rates are unsure once they are so high, the mean width would be 5.3%. The solution itself came to 0.60 W/(m K), as a mean over directions. That and the figures below may be far off, and count as no values. In our tests, crystals that were too anharmonic mostly came out at 0.4 to 0.9 times their measured conductivities, but CuI at 4 times. The force constants were fitted to the forces in 128 randomly displaced supercells, with Born charges found by perturbation theory with r²SCAN.", "By direction, the solution came to 0.75 W/(m K) along a, 0.43 along b and 0.62 along c.", "The heat capacity is 1.51 MJ/(m³ K). In displacements as large as classical thermal motion's, the cubic forces are 35% of the harmonic ones. The strongest bonds set that figure, which says little of a loosely held atom. Over all the modes, most of which carry little heat, the phonons' widths are on average 8.9% of their frequencies, and would be 5.3% without four-phonon scattering. Four-phonon collisions make 28% of the scattering of those that carry the heat.", "Half of the heat is carried by phonons below 33 cm⁻¹, and nine tenths below 123, in a spectrum that reaches 410 and whose widest gap runs from 192 to 293. Half is carried by free paths of over 4.8 nm, in modes that hold 2.1% of the heat capacity. Half is carried by phonons that are faster than 1.4 km/s, and half by those that live longer than 3.9 ps. These medians follow whichever modes still carry the heat, so more scattering can raise them.", "By frequency, in steps of 50 cm⁻¹ from zero, the shares of the heat are 70, 15, 8, 1, 0, 0 and 2%, with 3% above 350. By branch, counted from the lowest at each wavevector, the first 6 carry 18, 21, 21, 3, 4 and 3%, and the other 24 together 29%.", "These are the 8 modes with the largest shares of the heat on this mesh of 810 wavevectors, each with its number of equivalent wavevectors, its frequency, speed and lifetime, and their joint share: branch 1 at q = (0, 0, 1/9), ×2, 9 cm⁻¹, 1.5 km/s, 75 ps, 2.9%; branch 3 at q = (0, 1/5, 0), ×2, 13 cm⁻¹, 2.8 km/s, 30 ps, 2.8%; branch 2 at q = (1/9, 0, 0), ×2, 9 cm⁻¹, 1.5 km/s, 57 ps, 2.2%; branch 3 at q = (1/9, 0, 1/9), ×4, 24 cm⁻¹, 2.6 km/s, 12 ps, 2.2%; branch 3 at q = (1/9, 1/5, 1/9), ×8, 26 cm⁻¹, 2.4 km/s, 5.8 ps, 1.7%; branch 3 at q = (1/9, 0, 0), ×2, 18 cm⁻¹, 2.9 km/s, 11 ps, 1.6%; branch 3 at q = (0, 0, 1/9), ×2, 17 cm⁻¹, 2.7 km/s, 11 ps, 1.4%; branch 2 at q = (1/9, 1/5, 0), ×4, 13 cm⁻¹, 1.7 km/s, 17 ps, 1.4%. The modes nearest Γ also stand for the longer waves that the mesh misses, so their shares, and those of the lowest frequencies, depend on the mesh. The four-phonon rates are sampled at random, so the lifetime and share of a mode that is scattered mostly that way can be far off.", "It would be 43% higher without four-phonon scattering, the same with one isotope of each element, and 1% lower by relaxation times, which treat every collision as resisting the flow. Tunnelling between modes gives 23% of it, or 0.14 W/(m K), which is left out of the shares of the heat above. Our own correction for the longest sound waves, which phono3py's mesh samples poorly, gives 8% of the conductivity. In grains of 100 nm, whose walls scatter every phonon, it is 0.55 W/(m K), or 92% as much. That includes 0.14 W/(m K) of tunnelling, which was calculated again with the walls' scattering added to the modes' widths. Of the heat in those grains, tunnelling aside, half is carried below 36 cm⁻¹ and nine tenths below 129, and the lowest three branches carry 56%. With tunnelling, the conductivity within such a grain is 0.69 W/(m K) along a, 0.38 along b and 0.56 along c. Tunnelling isn't calculated again for the mean values without four-phonon scattering and with one isotope of each element, but is held at 0.14 W/(m K).", "By the fitted force constants, the lowest optical mode at Γ is 36 cm⁻¹, moving the atoms mostly along a, with 56% of its kinetic energy on Cs and 43% on Hg; and the lowest mode of the waves that double the cell, at the zone-boundary point q = (1, 0, 0) ≡ (0, 1, 0), is 23 cm⁻¹, moving the atoms mostly along a, with 91% of its kinetic energy on Hg. Under 40 cm⁻¹ the fit can be off by tens of cm⁻¹, and can hide a weak instability. A mode can be low because its atoms are heavy, so these shares needn't show which atom is held most loosely.", "At 600 K its phonons are strongly damped. Heat then also shifts their frequencies, which is left out, and can change the value by a third or more.", "A separate calculation of its harmonic spectrum, by frozen waves, found no imaginary mode at its own wavevectors.", "The remaining notes are on the crystal's structure and ground state.", "Learned potentials relaxed some other structures of this formula and put them higher, and DFT didn't calculate them, so one may still be lower."]}, "run_times": {"this_property": ["Drawing of randomly displaced supercells: 1 s on 4 vCPUs (Intel Xeon).", "r²SCAN+rVV10 single point, 132 runs: from 6 s (40 atoms, 2×2×2 k-mesh) to 27 s (50 atoms, 2×2×2 k-mesh) on 16 vCPUs, summing to 29 min.", "r²SCAN DFPT permittivity and Born charges with their ground state (10 atoms, 36 k-points, further k-points of its own for the field's response): 19 s on 16 vCPUs (Intel Xeon).", "phono3py and FourPhonon, phonon Boltzmann transport with three-phonon scattering and randomly sampled four-phonon processes, after a fit of force constants to given forces (10 atoms, 810 three-phonon q-points): 2.8 min on 16 vCPUs (AMD EPYC).", "Together these used 8.7 vCPU-hours."]}}